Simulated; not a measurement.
{"formula": "Fe4GaAl3", "space_group": "Pmmm", "property": "vacancy", "of": {"defect": "Fe vacancy", "site": ["Fe", "1a", 0, 0, 0], "charge": 0}, "method": {"name": "r²SCAN supercell, relaxed in a fixed cell", "program": "dft", "known_error": "In 25 pure metals the vacancy's energy was 0.3 eV from the measured one on average and up to 1.1 eV off; no alloy or metallic compound was checked, and of magnetic compounds only two oxides, whose O vacancies were 0.3 and 0.9 eV too high."}, "notes": ["It is in an antiferromagnetic supercell of 64 atoms that repeats every 10.5 Å.", "In the compound the chemical potential of Fe is at most its element's, and wherever it is lower, the vacancy costs less by as much.", "An element's sites are numbered in the order in which the structure lists them.", "The remaining notes are on the crystal's structure and ground state.", "r²SCAN can give a metal moments that are too large, or that the real one lacks, and can choose the wrong order."], "caution": "The crystal's structure or ground state is in some doubt; see the notes after the results.", "values": {"formation_energy_with_its_atom_put_in_its_element_eV": 1.08, "the_same_with_no_atom_moved_eV": 1.15, "element_as": "ferromagnetic bcc Fe (space group Im-3m)", "change_of_net_moment_muB": 2.7}, "structure": {"cell": {"a": 3.732, "b": 3.7, "c": 7.403}, "sites": [["Fe", "1a", 0, 0, 0], ["Fe", "1c", 0, 0, 0.5], ["Fe", "2r", 0, 0.5, 0.2508], ["Ga", "1f", 0.5, 0.5, 0], ["Al", "1h", 0.5, 0.5, 0.5], ["Al", "2s", 0.5, 0, 0.2485]], "relaxed_in": "r²SCAN", "starting_structure": "a calculated one from the Alexandria database"}, "ground_state": {"method": "r²SCAN", "program": "dft", "energy_above_hull_meV_per_atom": 0, "magnetic_order": "antiferromagnetic"}, "notes_on_the_results": {"notes": ["Of the sites that DFT relaxed, the cheapest is Fe1.", "Relaxing moves the nearest atoms: 4 Fe by 0.03 Å outwards; 4 Al by 0.06 Å inwards; 4 Ga by 0.03 Å inwards.", "A learned potential (PET-OMat) gave DFT its first guesses, and found no other low minimum by pushing the atoms around this vacancy. Also relaxed: Fe3, 0.24 eV higher (its largest move is Fe's 0.06 Å); Fe2, 0.49 eV higher (its largest move is Fe's 0.06 Å). That comparison is only on the relaxation's coarser k-points.", "The remaining notes are on the crystal's structure and ground state.", "The crystal's relaxation moved far from the starting structure."]}, "run_times": {"this_property": ["The learned potential PET-OMat, relaxations of a supercell with a vacancy (63 atoms, 3 defect positions): 52 s on 16 vCPUs (AMD EPYC).", "r²SCAN relaxation in a fixed cell, 3 runs (63 atoms, 3×3×3 k-mesh, spin-polarised, 4 steps): 5 to 6 s each on one H100 GPU, summing to 17 s.", "r²SCAN relaxation in a fixed cell (64 atoms, 3×3×3 k-mesh, spin-polarised, 4 steps): 44 s on 16 vCPUs (AMD EPYC).", "r²SCAN single point, 2 runs (16 atoms, spin-polarised): 32 s (108 k-points) and 41 s (768 k-points) on 4 vCPUs.", "r²SCAN single point, 2 runs (63 atoms, 3×3×3 k-mesh, spin-polarised): 4 to 5 s each on one H100 GPU.", "r²SCAN single point (63 atoms, 3×3×3 k-mesh, spin-polarised): 3.1 min on 4 vCPUs (Intel Xeon 6975P-C).", "r²SCAN single point (63 atoms, 192 k-points, spin-polarised): 1.8 min on 16 vCPUs (AMD EPYC).", "Together these used 71 vCPU-minutes and 25 s of an H100.", "Its runs, timed or not, include those on the perfect crystal, but not any shared ones behind its element's energy."]}}